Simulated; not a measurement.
{"formula": "HfNbZn", "space_group": "Amm2", "property": "orbital make-up of the electronic states", "method": {"name": "r²SCAN, with Löwdin's projections of the states", "program": "our DFT code", "known_error": "In our tests on 61 crystals, our DFT code and VASP agreed within 0.05 eV on a centre and 1 point on a share nine times in ten, but another choice of orbitals often changes a share by 10 to 60% of itself, and typically moves a centre by 0.1 eV, or by 0.3 for an early metal's d and 0.7 for a metal's p."}, "notes": ["Our DFT code projects the states on free atoms' orbitals, made orthogonal by Löwdin's method, and our own script averages over energy, so counts and shares are approximate.", "A shell's centre is the mean energy of the middle 80% of its filled states, over all its element's atoms, and its marks are the means around their 10% and 90% points. Its count includes its share of the bonds, so a formally empty shell has one too.", "In our tests against measurement (in arXiv:1505.05245 and arXiv:2007.11150), r²SCAN put the d states of Zn and Cd 1.6 to 3.2 eV too high.", "Energies are from the Fermi level, and states are counted down to −17 eV. A shell may have gaps between its marks, so its centre is a mean and needn't be a level. Weight in a distant band can pull a mark far out, and the centre too.", "Densities of states are of both spins, and are converged to about 5%, except beside narrow peaks and in dips. Those at the Fermi level are averaged over about 0.1 eV, so beside a steep edge they take in its tail.", "The rest of the states lies in shells that aren't named, such as most elements' outer s, or in no orbital, as between the atoms. Most metals' empty p shells aren't projected on, so their neighbours' counts and shares take in part of that weight.", "These states are calculated without spin–orbit coupling, which would split Hf 5d."], "structure": {"cell": {"a": 3.572, "b": 4.504, "c": 13.341}, "sites": [["Hf", "2a", 0, 0, 0], ["Hf", "2a", 0, 0, 0.3303], ["Nb", "2a", 0, 0, 0.6619], ["Nb", "2b", 0.5, 0, 0.8211], ["Zn", "2b", 0.5, 0, 0.1681], ["Zn", "2b", 0.5, 0, 0.4953]], "relaxed_in": "r²SCAN", "starting_structure": "a calculated one from the Alexandria database"}, "values": {"filled_shells": {"Hf 5d": {"electrons_per_atom": 3.3, "centre_eV": -1.69, "lower_mark_eV": -4.6, "upper_mark_eV": -0.3}, "Nb 4d": {"electrons_per_atom": 4.6, "centre_eV": -1.5, "lower_mark_eV": -3.8, "upper_mark_eV": -0.4}, "Zn 3d": {"electrons_per_atom": 9.9, "centre_eV": -7.13, "lower_mark_eV": -7.3, "upper_mark_eV": -7.0}}, "states_at_the_fermi_level_per_eV_per_atom": 0.87, "mean_states_per_eV_per_atom_in_ranges_from_the_fermi_level": {"−1.5 to 0 eV": 1.09, "−0.3 to 0 eV": 0.84, "0 to 0.3 eV": 0.73, "0 to 1.5 eV": 0.56}, "shares_at_the_fermi_level_percent": {"Hf 5d": 43, "Nb 4d": 38, "Zn 3d": 1, "the rest": 19}, "states_at_the_fermi_level_per_eV_per_atom_of_its_element": {"Hf 5d": 1.12, "Nb 4d": 0.98, "Zn 3d": 0.023}}, "ground_state": {"method": "r²SCAN", "program": "our DFT code", "energy_above_hull_meV_per_atom": 82, "magnetic_order": "none"}, "notes_on_the_results": {"notes": ["Within 1.5 eV of the Fermi level the density of states, per eV and atom and averaged over about 0.1 eV, is highest (1.43) at −0.70 eV. It stays above half of that from −1.78 to +0.18 eV, which reaches beyond those 1.5 eV. Within 1.5 eV of the Fermi level it is lowest (0.44) at +0.40 eV."]}, "run_times": {"this_property": ["Our DFT code, r²SCAN single point with density of states (6 atoms, 640 k-points, 4,050-point k-mesh for the density of states): 47 s on 16 vCPUs (AMD EPYC)."]}}